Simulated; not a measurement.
{"formula": "NaMnAsO4", "space_group": "Pnma", "property": "magnetocrystalline anisotropy and orbital moments", "method": {"name": "r²SCAN with spin–orbit coupling, in the projected form, by second variation, without the spins' canting", "program": "dft", "known_error": "On insulators with first-row d³ or high-spin d⁵ ions in our tests, it missed the measured anisotropy by up to 0.35 meV per magnetic atom. On eight of those in the DFT code, second variation missed by up to 0.13 meV, which was half of that crystal's measured value, and gave the wrong sign for one with a tiny anisotropy. r²SCAN has no unique form for spins that can tilt. On 60 random magnets with small cells, in the DFT code but with older PAW data and coarser k-meshes, the spin–orbit part in its multicollinear form, which we trust less, differed from the projected form's by a median of 21%, and had the other sign for 6."}, "notes": ["In the calculated order, spins are opposed in all of the Mn–Mn pairs at 4.16 Å and in none at 5.16 Å. The real crystal's pattern can be another.", "Spin–orbit coupling is added to the collinear state by second variation. In r²SCAN the spin moments within atomic spheres are Mn ±4.19 μB. This calculation leaves out the U, so its moments and gap differ from the ground state's. Without spin–orbit coupling, and on a rough k-mesh, the gap is about 2.0 eV.", "The anisotropy is for 0 K, and includes the dipolar energy. We haven't tested the orbital moments against measurements.", "The remaining notes are on the crystal's structure and ground state.", "In our tests on oxides of divalent Mn or Ni, the gap in r²SCAN with a U was mostly too narrow, by up to 1.8 eV.", "r²SCAN+U can choose the wrong magnetic order, or give one to a crystal that really has none."], "caution": "Some of these results are doubtful; see the notes after them.", "structure": {"cell": {"a": 10.846, "b": 6.384, "c": 5.165}, "sites": [["Na", "4a", 0, 0, 0], ["Mn", "4c", 0.2189, 0.25, 0.4929], ["As", "4c", 0.3963, 0.25, 0.9417], ["O", "4c", 0.0429, 0.25, 0.6718], ["O", "4c", 0.3902, 0.25, 0.2662], ["O", "8d", 0.1763, 0.5439, 0.2963]], "relaxed_in": "r²SCAN+U (U = 1.7 eV on Mn)", "starting_structure": "a measured one from the Crystallography Open Database"}, "values": {"anisotropy_constant_MJ_per_m3": 0.042, "anisotropy_energy_meV_per_magnetic_atom": 0.024, "easy_axis": "a", "hard_axis": "b", "direction_is_clear_of_the_known_error": false, "orbital_moments_μB": {"spins along a": {"Mn": 0.001}, "spins along c": {"Mn": 0.002}}}, "ground_state": {"method": "r²SCAN+U", "program": "dft", "energy_above_hull_meV_per_atom": 0, "magnetic_order": "antiferromagnetic"}, "notes_on_the_results": {"notes": ["The easiest direction comes out as a. Spins along c cost 0.0236 meV per magnetic atom more, and along b, the hardest, 0.0559. The barrier between the first two is K = 0.042 MJ/m³. K is less than semilocal functionals usually miss by in an insulator, so which direction is easier isn't settled.", "In meV per magnetic atom, the energy along c less that along a is made of +0.0059 from spin–orbit coupling in second variation and +0.0177 from the dipolar fields between the atoms (without a sample's shape). Half the change in each element's spin–orbit energy is Na +0.0000, Mn +0.0139, As −0.0033, O −0.0041. That splits what two elements cause together equally between them, and would add up to the first part if second order were exact.", "Orbital moments are means over a site's atoms, projected on orthogonalised (Löwdin) atomic orbitals, in second variation, and positive where parallel to the atom's spin.", "The dipolar part is summed over the spin density of the run without spin–orbit coupling. It leaves out each atom's field on itself, taking an atom to be all the points that lie nearest to it. With touching spheres as the atoms, it would be +0.0099 meV per magnetic atom, in place of +0.0177.", "In its projected form, r²SCAN sees the spin density only along the direction that is being tested, so a tilt of the spins away from that direction has no exchange field. Symmetry lets the spins cant when they lie along some of these directions. The projected form leaves out the energy of that canting, which can exceed the whole anisotropy, and reverse its sign. Second variation in the multicollinear form, which includes canting but can also give an ion a false anisotropy, above all one of spin ½, would make the whole energy along c less that along a +0.0340 meV per magnetic atom, in place of +0.0236.", "The finest k-mesh has 256 points, with a smearing of 0.05 eV. The directions are compared by their free energies at that smearing. The PAW data and the cutoff, of 594 eV, are the defaults of the DFT code."]}, "run_times": {"this_property": ["r²SCAN single point (28 atoms, 32 k-points, spin-polarised): 25 s on 8 vCPUs (Intel Xeon).", "NumPy and SciPy, dipolar sum over the spin density: 21 s on 8 vCPUs (Intel Xeon).", "r²SCAN single point with force-theorem magnetic anisotropy, continued from the converged state, 3 runs (28 atoms, 32 k-points, spin-polarised): from 86 s to 5.6 min (256-point k-mesh for the non-self-consistent bands) on 8 vCPUs (Intel Xeon), summing to 11 min.", "Together these used 97 vCPU-minutes."]}}